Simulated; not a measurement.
{"series": "Guests put into the same voids of amorphous WSi₂, in which only the guest changes", "guest": "B", "host": "amorphous WSi₂", "what": "One extra B atom, put in turn into each cell's roomiest void and the roomiest that lies 4.5 Å or more from that, and the lowest way that was found out of the place in which it comes to rest. That can be the site of a host atom, which it has pushed away. These are single hops, often uphill or with neighbours moving too, and not a path across the film.", "method": "Plane-wave PAW DFT in our DFT code, in neutral cells at the host's own lattice, with a Gaussian smearing of 0.1 eV and no vibrational terms. r²SCAN relaxed the atoms to about 0.025 eV/Å, and ran climbing-image elastic bands to 0.06, at the one k-point (¼, ¼, ¼) and without the program's default test that a top has only one unstable direction. Its energies are single points with a search for lower electronic states, on a shifted 2×2×2 mesh, with a smooth cutoff centred on 510 eV, and are extrapolated to no smearing. PBEsol and RPBE have the same structures, scaled to the host's volume in that functional, with no relaxation or search of their own, so a very low barrier can come out negative. They start from r²SCAN's state, or for a foreign guest from V to Ni afresh, with a moment on it.", "search": "The learned potential PET-MAD-S 1.6 let the guest fall, up to six times, to any lower state that it found within 2 Å or behind a barrier under 0.3 eV. It then pulled it in up to 16 directions until it rested in a well 2 Å or more away, and relaxed up to six of those paths. r²SCAN ran up to four of the lowest. From r²SCAN's start, another learned potential then made bands to up to 32 points around the guest, and r²SCAN ran up to three of the lowest. Where r²SCAN met a lower start, both searches proposed again from there, for up to six rounds in all. r²SCAN's lowest band from the last start that moves the guest 1.8 Å or more is given, with any that ends in a well preferred.", "definitions": "The solution energy is the cell's with the guest, less the host's and that of an atom of the guest's element. Where the host relaxed to a lower state once the guest was taken out, that state is the reference (host_settled_by_eV). The barrier is the path's top over its start, and the top over the element is the sum of those two. Any settling of the glass along the path counts in its top and end. An element's reference is its crystal, relaxed in each functional: α-rhombohedral B. A rate is (kT/h) exp(−barrier/kT), with that prefactor assumed, for a guest that is already at the start. It ignores the hop back, and so is no rate of diffusion. Neighbours lie within 0.45 Å of the sum of the two covalent radii. Charges and volumes are Bader's, and are null where the program warned of unstable basins at or beside the guest, and for Be, whose charges proved erratic. Moments are Hirshfeld's, and in a host that is otherwise no magnet a small one on the cell alone may be an artefact. atoms_near lists those within 3.6 Å of the guest, by their x, y and z from it in Å. band is at the one k-point, and gives each image's distance of the guest from its start in Å, and its energy in eV. Of the other bands, an unfinished one was usually stopped as too high, so its top is no saddle, and one to no well ends under 0.05 eV below its top. band's_warnings are the program's own codes. estimated_change_at_a_relaxed_volume_eV comes from the pressures and the bulk modulus, and isn't included in any value.", "lab_check": "This missed its check. It rests on three loose measurements of Cu's activation energy, with a mark of 25% on average. The last probably includes the energy of solution, and our mean top over the element is 58% under it. We found no value that we could use for amorphous Ta–N, Ta–Si–N, Ti–Si–N, W–N or a carbide. In 32 scored cases in metallic glasses the same barrier was on average 53% off, and too low in all. So these single hops' barriers and rates shouldn't be taken for those of long-range diffusion. No solution energy was checked.", "known_errors": "Sites differ, so in nitrides and carbides a case's mean solution energy has a standard error of about 0.24 eV (34% of its typical size), and its mean barrier one of 0.23 eV (18%). In other hosts those are 0.16 eV (26%) and 0.18 eV (16%). A missed path leaves a barrier too high, and a missed site leaves a solution energy too high and usually its barrier too low. A settling of the glass that no run exposed counts as binding, and leaves a solution energy too low. The later rounds of the search lowered the first round's top by over 0.1 eV in 161 of 791 voids. In 5% of hops the motion across the top is chiefly the host's, so the barrier of the guest's own step may differ. In 15 cases, a search twice as hard from another seed moved 90 solution energies by a mean of 0.24 eV (31% of their mean size): 22 down and 14 up by over 0.1 eV, and at worst by 2.0. It moved 88 barriers by a mean of 0.29 eV (22% of their mean size): 22 down and 24 up by over 0.1 eV, and at worst by 2.5. It moved those 15 cases' mean barriers by a mean of 0.16 eV (12% of their mean size). Going from the one k-point to the mesh moved 1309 barriers of voids and vacancies by a mean of 0.05 eV (5% of their mean size), and a 3×3×3 mesh then moved 16 voids' barriers by a mean of 0.02 eV (1% of their mean size). VASP's r²SCAN, on the same structures, differed from 23 barriers by a mean of 0.005 eV (0.5% of their mean size). The test of a top's order left 13 voids' barriers unchanged, 12 of them in metallic glasses. Three more, in trial cells of nitrides, gave no comparison, as the repeat found a lower start. No larger cell was tried.", "the_host": {"cells": "3 periodic cells with no surface, chosen from four or five for a low energy and no strong Bragg peak, though so small a cell can be partly ordered or demixed. Learned potentials quenched them from the melt (NEP89, under 1 GPa, at about 2 and 10 K/ps). The learned PET-MAD-S 1.6 annealed each briefly and kept whichever of 580 or more local disturbances, swaps of unlike atoms among them, lowered it, and r²SCAN relaxed it to about zero stress. Such a glass can still settle further, and a deposited film can be more porous, less pure or crystalline.", "atoms_in_a_cell": {"Si": 72, "W": 36}, "in_r²SCAN_without_spin": {"density_g_cm3": 9.02, "one_cell's_rough_bulk_modulus_GPa": 180, "states_at_the_Fermi_level_per_eV_and_atom": 0.32, "mean_Bader_charges_e": {"Si": -0.1, "W": 0.2}}}, "voids_that_led_to_another's_place": 1, "over_the_voids": {"solution_energy_eV": {"count": 5, "mean": {"r²SCAN": 0.5, "PBEsol": 0.32, "RPBE": 0.4}, "r²SCAN's_range": [-0.07, 1.02], "r²SCAN's_standard_error": 0.21, "methods'_agreement_beyond_0.05_eV": {"on_each_member's_sign": {"agree": 4, "disagree": 0, "too_close_to_tell": 1}, "on_each_pair's_order": {"agree": 8, "disagree": 0, "too_close_to_tell": 2}}}, "barrier_eV": {"count": 5, "mean": {"r²SCAN": 0.92, "PBEsol": 0.95, "RPBE": 0.86}, "r²SCAN's_range": [0.49, 1.28], "r²SCAN's_standard_error": 0.14, "methods'_agreement_beyond_0.05_eV": {"on_each_member's_sign": {"agree": 5, "disagree": 0}, "on_each_pair's_order": {"agree": 9, "disagree": 1}}}, "top_over_the_element_eV": {"count": 5, "mean": {"r²SCAN": 1.43, "PBEsol": 1.27, "RPBE": 1.26}, "r²SCAN's_range": [1.04, 1.83], "r²SCAN's_standard_error": 0.14, "methods'_agreement_beyond_0.05_eV": {"on_each_member's_sign": {"agree": 5, "disagree": 0}, "on_each_pair's_order": {"agree": 9, "disagree": 0, "too_close_to_tell": 1}}}}, "voids": [{"cell": 1, "solution_energy_eV": {"r²SCAN": 0.74, "PBEsol": 0.54, "RPBE": 0.61}, "barrier_eV": {"r²SCAN": 0.8, "PBEsol": 0.74, "RPBE": 0.68}, "top_over_the_element_eV": {"r²SCAN": 1.54, "PBEsol": 1.28, "RPBE": 1.29}, "end_over_start_eV": {"r²SCAN": 0.05, "PBEsol": 0.08, "RPBE": 0.09}, "log10_of_the_hop's_rate_per_s": {"100 °C": {"r²SCAN": 2.1, "PBEsol": 2.9, "RPBE": 3.7, "spread": 1.6}, "400 °C": {"r²SCAN": 7.2, "PBEsol": 7.6, "RPBE": 8.1, "spread": 0.9}}, "in_r²SCAN": {"start's_distance_from_the_void_Å": 1.2, "at_the_start": {"neighbours": {"Si": {"count": 4, "shortest_Å": 2.02, "mean_Å": 2.14}, "W": {"count": 2, "shortest_Å": 2.23, "mean_Å": 2.27}}, "charge_e": -1.3, "volume_Å³": 11.3, "moment_μB": 0.0, "atoms_near": "Si -1.83 -0.22 -0.82; Si 0.47 0.15 -2.10; Si 0.38 -1.37 1.62; Si -0.05 2.21 -0.07; W 1.18 0.92 1.65; W 1.93 -1.17 -0.47; Si -0.27 -2.80 -0.26; Si -1.24 1.50 2.48; Si 2.32 2.10 -0.65; W -1.50 1.94 -2.12; Si -2.43 2.46 0.33; Si -3.08 -1.43 0.99; Si -0.95 -1.44 -3.12"}, "host_atoms_displaced_over_1_Å_at_the_start": {}, "rise_in_the_cell's_pressure_on_insertion_GPa": 0.49, "estimated_change_at_a_relaxed_volume_eV": {"solution_energy": -0.01, "barrier": 0.0}, "at_the_top": {"neighbours": {"Si": {"count": 4, "shortest_Å": 2.0, "mean_Å": 2.14}, "W": {"count": 1, "shortest_Å": 2.12, "mean_Å": 2.12}}, "charge_e": -1.37, "volume_Å³": 11.8, "moment_μB": 0.0, "atoms_near": "Si -1.20 -0.33 -1.57; Si 1.06 -1.64 0.63; W 1.81 0.73 0.83; Si -0.60 1.36 1.66; Si 0.58 1.99 -0.93; Si -1.40 -1.01 2.35; Si -2.43 -1.67 0.14; Si -1.79 2.32 -0.53; Si 1.10 -0.01 -2.96; W -2.97 0.70 1.04; Si 0.37 -2.95 -1.26; W 2.61 -1.35 -1.38; Si 0.84 0.24 3.39; W -0.87 1.74 -2.98"}, "moving_most_across_the_top": "the guest", "at_the_end": {"neighbours": {"Si": {"count": 4, "shortest_Å": 1.98, "mean_Å": 2.12}, "W": {"count": 2, "shortest_Å": 2.31, "mean_Å": 2.35}}, "charge_e": -1.55, "volume_Å³": 11.7, "moment_μB": 0.0}, "jump_Å": 2.69, "neighbours_left_behind": 5, "other_atoms_that_moved_over_1_Å": ["Si 1.4", "Si 1.2"], "band": [[0.0, 0.0], [0.4, 0.37], [1.1, 0.86], [1.6, 0.74], [1.6, 0.61], [1.8, 0.59], [2.0, 0.57], [2.4, 0.4], [2.6, 0.15], [2.7, 0.08]], "other_bands'_tops_eV": ["0.86", "0.88", "0.95", "1.03 (unfinished)", "1.12 (unfinished)"], "moved_with_spin": false, "rise_in_the_cell's_pressure_from_start_to_top_GPa": 0.16}}, {"cell": 1, "solution_energy_eV": {"r²SCAN": 0.73, "PBEsol": 0.69, "RPBE": 0.68}, "barrier_eV": {"r²SCAN": 1.1, "PBEsol": 0.87, "RPBE": 1.0}, "top_over_the_element_eV": {"r²SCAN": 1.83, "PBEsol": 1.57, "RPBE": 1.67}, "end_over_start_eV": {"r²SCAN": 0.45, "PBEsol": 0.27, "RPBE": 0.38}, "log10_of_the_hop's_rate_per_s": {"100 °C": {"r²SCAN": -2.0, "PBEsol": 1.1, "RPBE": -0.6, "spread": 3.1}, "400 °C": {"r²SCAN": 4.9, "PBEsol": 6.6, "RPBE": 5.7, "spread": 1.7}}, "in_r²SCAN": {"start's_distance_from_the_void_Å": 2.4, "at_the_start": {"neighbours": {"Si": {"count": 4, "shortest_Å": 2.02, "mean_Å": 2.11}, "W": {"count": 2, "shortest_Å": 2.54, "mean_Å": 2.57}}, "charge_e": -1.52, "volume_Å³": 12.8, "moment_μB": 0.0, "atoms_near": "Si 0.03 -0.82 -1.85; Si -0.81 1.56 1.14; Si 0.36 1.79 -1.13; Si -0.41 -1.95 0.87; W 1.80 -1.78 -0.13; W -2.46 -0.36 0.74; Si 1.96 -0.17 2.05; Si 2.81 0.41 -0.30; Si -2.34 -1.46 -1.74; Si -1.31 -0.37 3.05; Si 2.33 -0.40 -2.64; Si -3.06 1.87 -0.26"}, "host_atoms_displaced_over_1_Å_at_the_start": {}, "rise_in_the_cell's_pressure_on_insertion_GPa": 0.93, "estimated_change_at_a_relaxed_volume_eV": {"solution_energy": -0.02, "barrier": 0.02}, "at_the_top": {"neighbours": {"Si": {"count": 4, "shortest_Å": 2.05, "mean_Å": 2.08}, "W": {"count": 1, "shortest_Å": 2.46, "mean_Å": 2.46}}, "charge_e": -1.73, "volume_Å³": 12.7, "moment_μB": 0.0, "atoms_near": "Si 1.82 -0.23 -0.93; Si 1.12 -1.10 1.33; Si -1.87 0.87 0.30; Si -0.31 1.25 -1.68; W -0.32 0.74 2.32; Si -0.98 -1.32 -1.97; Si -0.19 2.79 0.79; W 1.01 -2.64 -0.82; Si -1.27 -2.68 0.19; Si -2.13 -1.16 2.24; Si 1.99 1.81 1.96; Si 2.59 2.14 -0.38; W -3.41 -1.12 -0.06"}, "moving_most_across_the_top": "the guest", "at_the_end": {"neighbours": {"Si": {"count": 2, "shortest_Å": 2.03, "mean_Å": 2.08}, "W": {"count": 3, "shortest_Å": 2.09, "mean_Å": 2.23}}, "charge_e": -1.39, "volume_Å³": 11.2, "moment_μB": 0.0}, "jump_Å": 3.45, "neighbours_left_behind": 6, "other_atoms_that_moved_over_1_Å": ["Si 1.0"], "band": [[0.0, 0.0], [0.1, 0.02], [0.1, 0.14], [0.7, 0.59], [1.4, 1.02], [1.9, 0.72], [2.1, 0.74], [2.5, 0.9], [3.1, 0.72], [3.5, 0.33]], "other_bands'_tops_eV": ["1.17", "1.19", "1.20", "1.34", "1.39 (unfinished)"], "moved_with_spin": false, "rise_in_the_cell's_pressure_from_start_to_top_GPa": -0.71}}, {"cell": 2, "solution_energy_eV": {"r²SCAN": 0.09, "PBEsol": -0.04, "RPBE": 0.08}, "barrier_eV": {"r²SCAN": 0.95, "PBEsol": 1.07, "RPBE": 0.88}, "top_over_the_element_eV": {"r²SCAN": 1.04, "PBEsol": 1.03, "RPBE": 0.96}, "end_over_start_eV": {"r²SCAN": 0.43, "PBEsol": 0.52, "RPBE": 0.48}, "log10_of_the_hop's_rate_per_s": {"100 °C": {"r²SCAN": 0.1, "PBEsol": -1.5, "RPBE": 1.0, "spread": 2.5}, "400 °C": {"r²SCAN": 6.1, "PBEsol": 5.2, "RPBE": 6.5, "spread": 1.3}}, "in_r²SCAN": {"start's_distance_from_the_void_Å": 5.4, "at_the_start": {"neighbours": {"Si": {"count": 4, "shortest_Å": 1.98, "mean_Å": 2.11}, "W": {"count": 2, "shortest_Å": 2.27, "mean_Å": 2.39}}, "charge_e": -1.8, "volume_Å³": 13.4, "moment_μB": 0.0, "atoms_near": "Si -1.66 -0.58 -0.91; Si 1.59 0.76 -1.02; Si -0.10 -1.20 1.68; W 0.63 1.23 1.81; Si -1.42 1.87 -0.17; W 2.18 -1.11 0.54; Si 0.68 -2.51 -0.72; Si -1.47 -3.03 0.03; Si -0.46 2.73 -2.20"}, "host_atoms_displaced_over_1_Å_at_the_start": {}, "rise_in_the_cell's_pressure_on_insertion_GPa": 0.25, "estimated_change_at_a_relaxed_volume_eV": {"solution_energy": 0.0, "barrier": -0.04}, "at_the_top": {"neighbours": {"Si": {"count": 2, "shortest_Å": 1.91, "mean_Å": 1.98}, "W": {"count": 2, "shortest_Å": 2.12, "mean_Å": 2.3}}, "charge_e": -1.44, "volume_Å³": 12.3, "moment_μB": 0.0, "atoms_near": "Si -1.74 0.42 -0.68; Si 1.63 -0.84 -0.90; W 0.99 -0.33 1.85; W -0.15 1.99 1.46; Si 1.83 1.70 -0.01; Si -0.11 -2.39 1.24; Si -0.31 1.27 -2.42; Si -1.57 -2.15 -0.76; Si -1.13 2.81 -0.69; Si -1.34 0.12 3.04; W 2.14 1.19 -2.52; Si 0.76 -0.88 -3.34"}, "moving_most_across_the_top": "the guest", "at_the_end": {"neighbours": {"Si": {"count": 4, "shortest_Å": 2.01, "mean_Å": 2.08}, "W": {"count": 3, "shortest_Å": 2.42, "mean_Å": 2.47}}, "charge_e": -1.81, "volume_Å³": 12.2, "moment_μB": 0.0}, "jump_Å": 2.29, "neighbours_left_behind": 3, "other_atoms_that_moved_over_1_Å": [], "band": [[0.0, 0.0], [0.0, 0.07], [0.2, 0.18], [0.6, 0.49], [1.1, 0.73], [1.6, 0.96], [1.9, 0.78], [2.1, 0.56], [2.3, 0.44]], "other_bands'_tops_eV": ["0.96", "1.05", "1.05", "1.13", "1.08 (unfinished)"], "moved_with_spin": false, "rise_in_the_cell's_pressure_from_start_to_top_GPa": 0.85}}, {"cell": 3, "doubts": ["Some of these results are doubtful; see the notes after them."], "solution_energy_eV": {"r²SCAN": 1.02, "PBEsol": 0.69, "RPBE": 0.77}, "barrier_eV": {"r²SCAN": 0.49, "PBEsol": 0.58, "RPBE": 0.48}, "top_over_the_element_eV": {"r²SCAN": 1.5, "PBEsol": 1.27, "RPBE": 1.25}, "end_over_start_eV": {"r²SCAN": -0.34, "PBEsol": 0.06, "RPBE": -0.05}, "log10_of_the_hop's_rate_per_s": {"100 °C": {"r²SCAN": 6.3, "PBEsol": 5.1, "RPBE": 6.4, "spread": 1.3}, "400 °C": {"r²SCAN": 9.5, "PBEsol": 8.8, "RPBE": 9.6, "spread": 0.8}}, "in_r²SCAN": {"start's_distance_from_the_void_Å": 1.1, "at_the_start": {"neighbours": {"Si": {"count": 4, "shortest_Å": 1.98, "mean_Å": 2.09}, "W": {"count": 2, "shortest_Å": 2.19, "mean_Å": 2.3}}, "charge_e": -1.81, "volume_Å³": 11.7, "moment_μB": 0.0, "atoms_near": "Si -1.40 1.35 -0.39; Si 1.34 1.48 0.53; Si 1.94 -0.70 -0.44; W -0.01 -2.14 0.49; Si -1.85 -1.00 -0.62; W 0.33 -0.52 -2.33; Si -0.56 -0.26 2.50; Si 1.06 2.02 -1.78; Si 1.79 -1.27 2.10; Si -1.12 2.17 2.02; Si -2.11 -2.02 1.88; Si -0.67 -2.81 -1.95"}, "host_atoms_displaced_over_1_Å_at_the_start": {"Si": 1}, "rise_in_the_cell's_pressure_on_insertion_GPa": 0.59, "estimated_change_at_a_relaxed_volume_eV": {"solution_energy": -0.01, "barrier": -0.01}, "at_the_top": {"neighbours": {"Si": {"count": 3, "shortest_Å": 2.04, "mean_Å": 2.06}, "W": {"count": 2, "shortest_Å": 2.55, "mean_Å": 2.56}}, "charge_e": -1.49, "volume_Å³": 12.5, "moment_μB": 0.0, "atoms_near": "Si -1.28 0.88 -1.32; Si -0.90 -0.04 1.84; Si 1.55 1.32 -0.56; Si 1.70 -1.43 1.04; W 1.25 1.14 1.91; W 0.13 -2.48 -0.67; Si 1.97 -1.04 -1.52; Si -1.81 -1.48 -1.73; Si -1.81 -2.24 0.91; Si -1.09 2.73 0.73; Si 1.10 1.49 -2.88; W 0.36 -0.96 -3.43"}, "moving_most_across_the_top": "Si, 2.0 Å from the guest", "at_the_end": {"neighbours": {"Si": {"count": 4, "shortest_Å": 1.98, "mean_Å": 2.04}, "W": {"count": 3, "shortest_Å": 2.21, "mean_Å": 2.36}}, "charge_e": -2.02, "volume_Å³": 11.9, "moment_μB": 0.0}, "jump_Å": 3.1, "neighbours_left_behind": 5, "other_atoms_that_moved_over_1_Å": ["Si 1.1"], "band": [[0.0, 0.0], [0.8, 0.22], [1.2, 0.09], [1.2, 0.22], [1.2, 0.44], [1.3, 0.05], [1.3, 0.04], [1.8, 0.36], [2.4, -0.03], [2.7, 0.05], [3.1, -0.33]], "other_bands'_tops_eV": ["0.59", "0.66", "0.60 (unfinished)", "0.92 (unfinished)", "1.22 (unfinished)"], "moved_with_spin": false, "rise_in_the_cell's_pressure_from_start_to_top_GPa": 0.26}, "notes_on_the_results": {"doubts": ["The motion across the top is chiefly that of other atoms, so the barrier of the hopping atom's own step may differ."]}}, {"cell": 3, "solution_energy_eV": {"r²SCAN": -0.07, "PBEsol": -0.3, "RPBE": -0.13}, "barrier_eV": {"r²SCAN": 1.28, "PBEsol": 1.5, "RPBE": 1.28}, "top_over_the_element_eV": {"r²SCAN": 1.21, "PBEsol": 1.2, "RPBE": 1.14}, "end_over_start_eV": {"r²SCAN": 1.16, "PBEsol": 1.41, "RPBE": 1.22}, "log10_of_the_hop's_rate_per_s": {"100 °C": {"r²SCAN": -4.4, "PBEsol": -7.4, "RPBE": -4.4, "spread": 3.0}, "400 °C": {"r²SCAN": 3.6, "PBEsol": 1.9, "RPBE": 3.6, "spread": 1.7}}, "in_r²SCAN": {"start's_distance_from_the_void_Å": 2.8, "at_the_start": {"neighbours": {"Si": {"count": 2, "shortest_Å": 2.08, "mean_Å": 2.17}, "W": {"count": 4, "shortest_Å": 2.2, "mean_Å": 2.33}}, "charge_e": -1.14, "volume_Å³": 10.4, "moment_μB": 0.0, "atoms_near": "Si 1.62 1.29 0.17; W -0.30 -2.15 0.35; Si -0.97 2.02 -0.28; W -1.77 -0.21 -1.50; W 1.32 -0.53 1.85; Si 0.51 0.69 -2.27; W 2.01 -0.97 -1.04; Si -0.48 1.02 2.58; Si -0.07 -1.97 -2.11; Si -2.68 -1.37 0.63"}, "host_atoms_displaced_over_1_Å_at_the_start": {"Si": 1}, "rise_in_the_cell's_pressure_on_insertion_GPa": 0.28, "estimated_change_at_a_relaxed_volume_eV": {"solution_energy": 0.0, "barrier": -0.04}, "at_the_top": {"neighbours": {"Si": {"count": 3, "shortest_Å": 2.04, "mean_Å": 2.09}, "W": {"count": 3, "shortest_Å": 2.15, "mean_Å": 2.43}}, "charge_e": -1.5, "volume_Å³": 11.8, "moment_μB": 0.0, "atoms_near": "Si 1.35 0.59 1.40; Si 0.29 -0.45 -1.97; W -1.99 -0.80 -0.17; Si -1.12 1.61 0.95; W 1.96 -1.49 0.15; Si -0.15 -2.56 -0.69; W -1.04 1.86 -1.60; W 1.32 2.70 0.11; W -0.23 -2.49 1.76; Si 3.00 0.86 -0.47"}, "moving_most_across_the_top": "the guest", "at_the_end": {"neighbours": {"Si": {"count": 3, "shortest_Å": 1.94, "mean_Å": 2.06}, "W": {"count": 3, "shortest_Å": 2.19, "mean_Å": 2.3}}, "charge_e": -1.69, "volume_Å³": 11.9, "moment_μB": 0.0}, "jump_Å": 2.7, "neighbours_left_behind": 4, "other_atoms_that_moved_over_1_Å": ["Si 1.4"], "band": [[0.0, 0.0], [0.1, 0.22], [0.1, 0.35], [0.0, 0.23], [0.8, 0.9], [1.4, 1.38], [1.9, 1.22], [2.5, 0.82], [2.5, 1.32], [2.8, 1.32], [2.7, 1.2]], "band's_warnings": ["neb_end_point"], "other_bands'_tops_eV": ["1.51", "1.80 (unfinished)", "1.85 (unfinished)", "2.23 (unfinished)", "1.71 (unfinished)"], "moved_with_spin": false, "rise_in_the_cell's_pressure_from_start_to_top_GPa": 0.95}}], "run_times": ["a search for paths on the learned potential PET-MAD-S 1.6 (109 atoms): 2,715 s on 16 vCPUs (AMD EPYC).", "r²SCAN relaxations and elastic bands in our DFT code, for a guest in a void, 13 runs (109 atoms): 44 to 90 s each on one H100.", "searches for saddles and their ends with a learned potential, and not DFT, 6 runs (109 atoms): 69 to 162 s each on one shared H100.", "searches for lower electronic states, and single points in r²SCAN, PBEsol and RPBE, in our DFT code, 7 runs (108 to 109 atoms): 27 to 85 s each on one H100.", "a search for paths on the learned potential PET-MAD-S 1.6 (109 atoms): 1,365 s on 4 vCPUs (AMD EPYC).", "r²SCAN relaxation of an element's crystal in our DFT code (12 atoms): 8 s on 8 vCPUs (AMD EPYC).", "PBEsol relaxation of an element's crystal in our DFT code (12 atoms): 7 s on 8 vCPUs (AMD EPYC).", "RPBE relaxation of an element's crystal in our DFT code (12 atoms): 7 s on 8 vCPUs (AMD EPYC).", "searches for lower electronic states, and single points in r²SCAN, PBEsol and RPBE, in our DFT code, 2 runs (108 atoms): 21 to 27 s each on one H200."]}